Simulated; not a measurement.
{"formula": "Ni5Ga3Sn2", "space_group": "Cmcm", "property": "Bader charges", "method": {"name": "r²SCAN, with Bader's analysis of the density", "program": "our DFT code", "known_error": "In our tests on over 100 crystals, our DFT code's and VASP's mean charges of an element differed by 0.01 e in the median, and by about 0.3 e at most, in perchlorates, where our DFT code's match a calculation with all the electrons."}, "notes": ["Sites are numbered by element in the order of the structure's list, and are given only where an element's atoms differ by 0.05 e or more.", "A Bader charge is not an oxidation state: in a salt it's usually smaller, and in an alloy it also counts how the atoms share the space.", "Our own script averages the atoms' charges, and gives any maximum of the density on a bond between two like atoms of a non-metal or metalloid to those atoms.", "Electrons between the atoms, as in an electride, count as an atom's unless the density has a maximum there.", "The values leave out spin–orbit coupling."], "structure": {"cell": {"a": 4.077, "b": 12.188, "c": 11.346}, "sites": [["Ni", "4c", 0, 0.3377, 0.25], ["Ni", "8f", 0, 0.1585, 0.1224], ["Ni", "8f", 0, 0.4813, 0.6196], ["Ga", "4a", 0, 0, 0], ["Ga", "8f", 0, 0.3313, 0.0249], ["Sn", "4c", 0, 0.7064, 0.25], ["Sn", "4c", 0, 0.9662, 0.25]], "relaxed_in": "r²SCAN", "starting_structure": "a calculated one from the Materials Project"}, "values": {"mean_charges_e": {"Ni": -0.36, "Ga": 0.32, "Sn": 0.42}, "charges_of_unlike_sites_e": {"Ni1": -0.31, "Ni2": -0.41, "Ni3": -0.35, "Sn1": 0.45, "Sn2": 0.4}, "mean_basin_volumes_Å3": {"Ni": 12.7, "Ga": 14.0, "Sn": 17.7}}, "ground_state": {"method": "r²SCAN", "program": "our DFT code", "energy_above_hull_meV_per_atom": 25, "magnetic_order": "none"}, "run_times": {"this_property": ["Our DFT code, r²SCAN single point with Bader charges (20 atoms, 288 k-points): 35 s on 16 vCPUs (AMD EPYC)."]}}